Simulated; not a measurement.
{"step": "Ru(CH3)Cp(CO)2* + O* → Ru(cyclo[CCHCHCHCH])(CH3)(CO)2* + OH*", "abbreviations": {"Cp": "cyclopentadienyl, C5H5"}, "face": "Ru(0001)", "about": "Part of a network of reactions for the thermal atomic layer deposition of Ru on itself. The slab was cut from the crystal at rev-vdW-DF2's lattice (a = 2.711, c = 4.276 Å), and is 6.4 Å thick, with its lowest 50% of atoms held. In rev-vdW-DF2's tests of this slab with Cl, CO and an adatom, a finer k-mesh than the energies' moved an energy of adsorption by up to 0.01 eV (0.5%), a wider cell (where the site was the same) by 0.01 eV (0.6%), and more held layers by 0.07 eV (3.3%), where the percentages are of those energies' mean size.", "method": "Plane-wave PAW DFT in our DFT code. rev-vdW-DF2 made the structures and vibrations, from starts that learned potentials proposed, and r²SCAN+rVV10, optB88-vdW and RPBE are single points on those structures. optB88-vdW is close kin to rev-vdW-DF2, so their agreement shows little, and RPBE has no dispersion, so it binds large fragments too weakly. A star marks what is adsorbed. Each fragment is alone in its cell on a clean face, where a film that grows is crowded and rough. Energies are electronic, with no zero-point energy unless they say so. The slab is Ru100, with its lowest 50 atoms held, in a cell of 1.59 nm² by 25 Å, with a dipole correction. Its k-mesh is 2×2 shifted for structures and 3×3 shifted for energies, which are extrapolated from a Gaussian smearing of 0.2 eV. Each energy had a search for lower electronic states. rev-vdW-DF2's also tested for a magnet, and the other methods have spin only where it found one. Wavenumbers are with the slab held still, so by the reduced mass the stretch of a bond to one of its atoms is too low, by up to about half where that atom is much the lighter. Reactants and products are each at their lowest found, and apart, from runs that aren't among those timed here. For a metal complex that any cycle doses, a whole silane, H2, O2, O3 and N2O, that is only among the forms in which it lands from the gas. Atoms count as bonded within 1.22 times the sum of their covalent radii plus 0.1 Å, and hollows of different stacking aren't told apart.", "search": "The learned potential PET-MAD began 18 scans and 40 guesses with the bonds half made, and refined the lowest, which it also tried at 24 other places. Another learned potential climbed from 32 copies of the lowest tops. DFT tried 4 of the lowest paths, and a lower one may exist. Moves between sites and conformers are taken to be faster than the step. One calculator jumped between all these structures, which is the likely cause of any warning on its trajectory's energy.", "known_errors": ["Against 15 barriers of small molecules on Ru, Rh, Ir and NiAl, derived from measurements (three are those of functionals that match molecular beams, one of them RPBE), the mean absolute error was 0.41 eV (46% of the mean size) in rev-vdW-DF2, 0.50 (55%) in r²SCAN+rVV10, 0.35 (39%) in optB88-vdW and 0.16 (18%) in RPBE. On average rev-vdW-DF2 put the 7 from the gas 0.56 eV (77%) too low, the 5 splittings on the surface 0.29 eV (31%) too low and the 3 recombinations 0.28 eV (22%) too high. In rev-vdW-DF2, 29 differences between them of over 0.2 eV (0.87 on average) were 58% off, and 86% had the right sign. So rev-vdW-DF2 missed our pass mark (0.2 eV and 25%, with differences under 50% off and 85% right in sign). RPBE met it. Trends between faces are barely tested. No measured case had a halogen, a precursor or a large ligand, or was on Mo or a silicide.", "In all 26 whole reactions that were checked against tabulated enthalpies (of metal halides, carbonyls and RuO₄), all four methods put the way from the gaseous precursor to the film too far uphill, by a mean 1.6 to 1.9 eV a molecule (47% to 57% of the mean size). Their spread doesn't show this error, and how it's shared among the steps is unknown.", "A random 162 steps were searched again on PET-MAD alone, about three times as hard and from another seed. In rev-vdW-DF2 its top was over 0.1 eV lower (about 14% of a typical barrier) in 24, and that much higher in 11. Only 10 of the lower ones were converged saddles that lead to the products, and those were at most 0.5 eV lower.", "As a test of the program alone, VASP made r²SCAN+rVV10 single points on the same structures for 1099 steps of smaller fragments without spin. Its barriers differed from our DFT code's by a mean 0.004 eV (0.6% of their mean size), and by at most 0.03."], "outcome": "The top is a saddle that was converged on DFT's forces, with a negative curvature along its mode. DFT relaxations from its two sides gave the structures before and after it. Those could stop at 0.05 eV/Å, so either may be a shelf and no true minimum.", "top_above_the_reactants_eV": {"rev-vdW-DF2": 1.2, "r²SCAN+rVV10": 1.27, "optB88-vdW": 1.29, "RPBE": 1.36, "range": "0.16 eV, 13% of their mean size (0.09 eV without RPBE)"}, "reaction_energy_eV": {"rev-vdW-DF2": -0.75, "r²SCAN+rVV10": -0.79, "optB88-vdW": -0.68, "RPBE": -0.45, "range": "0.34 eV, 51% of their mean size (0.11 eV without RPBE)", "signs": "agree"}, "rates": {"about": "By transition-state theory, at kT/h over the highest in free energy of the top and the two sides, with no tunnelling, diffusion or count of equivalent paths. Where two fragments meet, a constant is per site, and is to be multiplied by both coverages. The adsorbate's atoms vibrate harmonically on a rigid slab, with imaginary modes and those under 50 cm⁻¹ raised to that, which understates the entropy of what is loosely bound.", "°C": [200, 300, 400], "forward": {"rev-vdW-DF2_zero_point_change_to_the_top_eV": -0.15, "rev-vdW-DF2_prefactor_over_the_top_at_300_°C_per_s": "3.4e+12", "log10_rate_constant_per_s": {"rev-vdW-DF2": [1.3, 3.3, 4.7], "r²SCAN+rVV10": [0.6, 2.8, 4.3], "optB88-vdW": [0.4, 2.6, 4.1], "RPBE": [-0.4, 1.9, 3.6], "range": [1.7, 1.4, 1.1], "range_without_RPBE": [0.9, 0.7, 0.6]}}, "backward": {"rev-vdW-DF2_zero_point_change_to_the_top_eV": -0.03, "rev-vdW-DF2_prefactor_over_the_top_at_300_°C_per_s": "1.6e+12", "log10_rate_constant_per_s": {"rev-vdW-DF2": [-8.3, -4.7, -2.3], "r²SCAN+rVV10": [-9.4, -5.7, -3.0], "optB88-vdW": [-8.4, -4.8, -2.3], "RPBE": [-6.8, -3.5, -1.2], "range": [2.6, 2.2, 1.8], "range_without_RPBE": [1.1, 1.0, 0.7]}}}, "in_rev-vdW-DF2": {"apart": {"Ru(CH3)Cp(CO)2*": "Ru to 3 Ru; C to 3 Ru (×2); O to 1 Ru (×2)", "O*": "O to 3 Ru", "Ru(cyclo[CCHCHCHCH])(CH3)(CO)2*": "Ru to 3 Ru; C to 1 Ru (×6); C to 3 Ru", "OH*": "O to 3 Ru"}, "along_the_path": {"before": {"eV_against_the_top_on_the_structures_mesh": -1.0, "parting_C6–H7_Å": 1.09, "forming_H7–O20_Å": 2.14, "bonded": "Ru to 3 Ru; C to 2 Ru (×2); O to 1 Ru (×2); O to 3 Ru"}, "top": {"eV_against_the_top_on_the_structures_mesh": 0.0, "parting_C6–H7_Å": 1.37, "forming_H7–O20_Å": 1.26, "bonded": "Ru to 3 Ru; C to 1 Ru; H to 1 Ru; C to 3 Ru (×2); O to 1 Ru (×2); O to 3 Ru"}, "after": {"eV_against_the_top_on_the_structures_mesh": -0.84, "parting_C6–H7_Å": 3.68, "forming_H7–O20_Å": 0.97, "bonded": "Ru to 3 Ru; C to 1 Ru; C to 3 Ru (×2); O to 1 Ru (×2); O to 3 Ru"}}, "at_the_top": {"bonds_to_the_slab_Å": {"Ru1–Ru(s)": [2.76, 2.77, 2.8], "C6–Ru(s)": [2.25], "H7–Ru(s)": [1.99], "C16–Ru(s)": [2.21, 2.21, 2.29], "O17–Ru(s)": [2.18], "C18–Ru(s)": [2.2, 2.23, 2.29], "O19–Ru(s)": [2.18], "O20–Ru(s)": [2.02, 2.02, 2.38]}, "own_bonds_Å": {"Ru1–C2": 2.18, "Ru1–C6": 2.35, "C6–H7": 1.37, "Ru1–C8": 2.31, "C6–C8": 1.45, "Ru1–C10": 2.24, "C8–C10": 1.41, "Ru1–C12": 2.25, "C10–C12": 1.45, "Ru1–C14": 2.32, "C6–C14": 1.45, "C12–C14": 1.41, "Ru1–C16": 1.99, "C16–O17": 1.24, "Ru1–C18": 1.99, "C18–O19": 1.24}, "bader_charge_e": -1.63, "bader_charges_e": {"Ru1": 0.71, "C2": -0.14, "C6": -0.34, "C8": -0.09, "C10": -0.1, "C12": -0.1, "C14": -0.09, "C16": 0.41, "O17": -1.06, "C18": 0.42, "O19": -1.06, "O20": -0.94}, "work_function_eV": {"clean": 5.29, "with_it": 4.54}, "d_band_centre_of_the_bonded_atoms_when_clean_eV": -1.46, "largest_move_of_a_slab_atom_Å": 0.2, "wavenumbers_cm-1": "1256i 36 67 82 115 121 155 162 177 183 213 220 245 289 306 308 322 324 355 361 374 398 419 474 483 522 570 576 592 806 812 818 819 823 834 882 899 987 1006 1040 1042 1104 1180 1190 1214 1270 1344 1384 1393 1402 1427 1440 1453 2966 3067 3075 3105 3106 3144 3155", "structure_Å": "Ru1 0.00 0.00 2.37; C2 0.00 1.71 3.72; H3 -0.90 1.65 4.33; H4 0.01 2.65 3.15; H5 0.91 1.65 4.33; C6 -0.01 -2.35 2.30; H7 -0.01 -3.66 1.91; C8 1.14 -1.89 3.06; H9 2.18 -2.08 2.78; C10 0.71 -1.13 4.17; H11 1.35 -0.66 4.91; C12 -0.73 -1.13 4.16; H13 -1.37 -0.65 4.90; C14 -1.16 -1.88 3.05; H15 -2.20 -2.07 2.77; C16 -1.52 1.07 1.65; O17 -2.51 1.62 2.15; C18 1.52 1.06 1.65; O19 2.52 1.61 2.16; O20 0.00 -4.82 1.40; Ru(s) -1.38 -0.56 0.03; Ru(s) 1.37 -0.56 0.03; Ru(s) 0.00 1.78 0.20; Ru(s) -0.01 -2.81 0.11; Ru(s) -2.77 1.84 0.00; Ru(s) 2.76 1.84 0.01; Ru(s) -1.43 -5.29 0.06; Ru(s) 1.43 -5.30 0.07"}}, "notes": ["Whatever has over nine atoms other than H is in a wider cell than the rest. Each energy is taken against its own cell's clean slab."], "doubts": ["Some of these results are doubtful; see the notes after them."], "notes_on_the_results": {"doubts": ["Ru(cyclo[CCHCHCHCH])(CH3)(CO)2* has a ligand that touches its Ru only by another atom than the usual C, which is 2.66 Å away.", "Ru(cyclo[CCHCHCHCH])(CH3)(CO)2* has a ring that lies on the slab, and holds its Ru by only one carbon, so it's well on the way to splitting."]}, "run_times": ["a search for a fragment's poses with the learned potential PET-MAD (119 atoms): 1,992 s on 16 vCPUs (Intel Xeon).", "a search for a step's saddles with the learned potential PET-MAD (120 atoms): 1,104 s on 16 vCPUs (AMD EPYC).", "rev-vdW-DF2 search for a saddle and its ends in our DFT code, with the learned potential PET-MAD choosing the steps, 2 runs (120 atoms): 2,545 to 4,775 s each on 16 vCPUs (AMD EPYC, Intel Xeon).", "rev-vdW-DF2 relaxation of a slab in our DFT code (100 atoms): 82 s on 16 vCPUs (AMD EPYC).", "rev-vdW-DF2 single point on a slab in our DFT code, with a search for lower electronic states, 3 runs (100 to 120 atoms): 47 to 1,287 s each on 16 vCPUs (AMD EPYC, Intel Xeon).", "r²SCAN+rVV10 single point on a slab in our DFT code, with a search for lower electronic states, 2 runs (100 to 120 atoms): 266 to 363 s each on 16 vCPUs (AMD EPYC).", "optB88-vdW single point on a slab in our DFT code, with a search for lower electronic states, 2 runs (100 to 120 atoms): 78 to 197 s each on 16 vCPUs (AMD EPYC, Intel Xeon).", "RPBE single point on a slab in our DFT code, with a search for lower electronic states, 2 runs (100 to 120 atoms): 54 to 110 s each on 16 vCPUs (AMD EPYC).", "searches for saddles and their ends with a learned potential, and not DFT (120 atoms): 7 s on one shared H100.", "rev-vdW-DF2 force constants of an adsorbate by finite differences in our DFT code, 4 runs (120 atoms): 1,244 to 2,525 s each on 16 vCPUs (AMD EPYC, Intel Xeon)."]}